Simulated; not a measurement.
{"formula": "PdAu2Zn7", "space_group": "P3m1", "property": "relaxed structure and formation energy", "method": {"name": "r²SCAN", "program": "dft", "known_error": "On alloys and other crystals with few anions or none in our tests, it missed measured formation enthalpies by 0.05 eV per atom and volumes by 1.5% on average. Its competing phases and elements may have used any of our builds. Put on one zero, their energies agreed within 0.13 meV per atom in nine of ten, but about one magnetic run in fifty ended in another state."}, "notes": ["The values with spin–orbit coupling rest on a further run, with no atom moved. All the others leave it out.", "The hull is built from a list of measured and predicted phases of these elements, in the same method. Most of those were relaxed by a learned potential and then loosely by DFT, which in a few left the potential's cell as it was.", "In our tests the cohesive energies of 22 transition metals missed by 0.4 eV per atom on average, and a compound carries its elements' errors in proportion.", "The states at the Fermi level are averaged over about 0.1 eV.", "A label such as Au1 counts that element's sites, in the structure's order.", "The formation energy is relative to fcc Pd (ferromagnetic in r²SCAN, unlike the real metal; the moments lower that metal by about 10 meV per Pd atom), fcc Au and hcp Zn.", "Our list of phases has no other structure of this formula, so none was compared."], "values": {"formation_energy_eV_per_atom": -0.163, "energy_above_hull_meV_per_atom": 106, "cohesive_energy_eV_per_atom": 2.29, "band_gap_eV": 0.0, "states_at_fermi_level_per_eV_per_atom": 0.28, "unenhanced_sommerfeld_coefficient_mJ_per_K2_per_mol_of_atoms": 0.66, "density_g_per_cm3": 9.9, "volume_Å3_per_atom": 16.07, "magnetic_order": "none", "formation_energy_with_spin_orbit_eV_per_atom": -0.17, "band_gap_with_spin_orbit_eV": 0.0, "states_at_fermi_level_with_spin_orbit_per_eV_per_atom": 0.29, "dimensions_of_bonding": 3, "is_polar": true, "nearest_neighbours_Å": {"Pd–Zn": 2.48, "Zn–Zn": 2.48, "Au–Zn": 2.54}, "neighbours": {"Pd": "10 Zn at 2.48 to 2.86 Å", "Au1": "11 Zn (8 at 2.54 to 2.69 and 3 at 3.05 Å)", "Au2": "11 Zn at 2.64 to 3.08 Å", "Zn1": "1 Pd at 2.54 Å, 3 Au at 2.69 Å and 7 Zn (3 at 2.86, 1 at 2.89 and 3 at 3.15 Å)", "Zn2": "7 Zn (3 at 2.60, 3 at 2.63 and 1 at 2.89 Å) and 6 Au (3 at 3.05 and 3 at 3.08 Å)", "Zn3": "1 Au at 2.54 Å, 7 Zn (1 at 2.55, 3 at 2.82 and 3 at 2.86 Å) and 3 Pd at 2.69 Å", "Zn4": "7 Zn (1 at 2.48, 3 at 2.60 and 3 at 3.03 Å) and 4 Au (1 at 2.65 and 3 at 2.66 Å)", "Zn5": "5 Zn (1 at 2.48, 1 at 2.55 and 3 at 2.72 Å), 3 Pd at 2.86 Å and 3 Au at 2.87 Å", "Zn6": "4 Au (3 at 2.61 and 1 at 2.77 Å) and 9 Zn (3 at 2.63, 3 at 3.03 and 3 at 3.15 Å)", "Zn7": "3 Pd at 2.48 Å, 1 Au at 2.64 Å and 6 Zn (3 at 2.72 and 3 at 2.82 Å)"}, "shortest_distances_of_other_pairs_Å": {"Pd–Au": 3.83}, "lowest_mixture_of_other_formulas": [{"formula": "PdZn3", "space_group": "I4/mmm", "share_of_atoms": 0.4, "formation_energy_eV_per_atom": -0.376, "structure_is_from": "the Materials Project"}, {"formula": "Au2Zn3", "space_group": "Cmcm", "share_of_atoms": 0.333, "formation_energy_eV_per_atom": -0.211, "structure_is_from": "Alexandria"}, {"formula": "AuZn3", "space_group": "Pm-3n", "share_of_atoms": 0.267, "formation_energy_eV_per_atom": -0.18, "structure_is_from": "the Materials Project"}], "energy_above_that_mixture_meV_per_atom": 106}, "structure": {"cell": {"a": 4.262, "c": 10.214}, "sites": [["Pd", "1a", 0, 0, 0], ["Au", "1b", "1/3", "2/3", 0.3557], ["Au", "1c", "2/3", "1/3", 0.7126], ["Zn", "1a", 0, 0, 0.2488], ["Zn", "1a", 0, 0, 0.5315], ["Zn", "1b", "1/3", "2/3", 0.1071], ["Zn", "1b", "1/3", "2/3", 0.6149], ["Zn", "1b", "1/3", "2/3", 0.8579], ["Zn", "1c", "2/3", "1/3", 0.4417], ["Zn", "1c", "2/3", "1/3", 0.9715]], "relaxed_in": "r²SCAN", "before_relaxation": {"source": "a calculated one from the Alexandria database", "space_group": "P3m1", "cell": {"a": 4.305, "c": 10.468}, "sites": [["Pd", "1a", 0, 0, 0], ["Au", "1b", "1/3", "2/3", 0.3517], ["Au", "1c", "2/3", "1/3", 0.7093], ["Zn", "1a", 0, 0, 0.247], ["Zn", "1a", 0, 0, 0.5405], ["Zn", "1b", "1/3", "2/3", 0.1046], ["Zn", "1b", "1/3", "2/3", 0.6122], ["Zn", "1b", "1/3", "2/3", 0.855], ["Zn", "1c", "2/3", "1/3", 0.4376], ["Zn", "1c", "2/3", "1/3", 0.9671]]}}, "notes_on_the_results": {"notes": ["DFT reaches this structure both by itself and after a learned potential has taken the relaxation's first steps. No distortion of lower symmetry was looked for, except any that an order of spins or orbitals brings, so the crystal may be unstable against one.", "No lower state came from starting with parallel spins."]}, "run_times": {"relaxation_and_ground_state": ["The learned potential PET-MAD, first guess at the structure, which DFT may not use (10 atoms): 13 s on 4 vCPUs (Intel Xeon).", "r²SCAN single point, 6 runs (10 atoms): from 8 s (243 k-points, light settings) to 23 s (576 k-points) on 4 vCPUs, summing to 86 s.", "r²SCAN relaxation (10 atoms, 243 k-points, 6 steps): 9 s on 16 vCPUs (AMD EPYC).", "r²SCAN relaxation (10 atoms, 144 k-points, 5 steps): 16 s on 4 vCPUs (Intel Xeon).", "r²SCAN single point with band energies (10 atoms, 324 k-points, bands at 192 k-points): 15 s on 16 vCPUs (AMD EPYC).", "r²SCAN single point with density of states (10 atoms, 144 k-points, 1,152-point k-mesh for the density of states): 10 s on 16 vCPUs (AMD EPYC).", "r²SCAN+SOC single point with density of states (10 atoms, 144 k-points, 1,152-point k-mesh for the density of states): 27 s on 16 vCPUs (AMD EPYC).", "Together these used 24 vCPU-minutes."]}}